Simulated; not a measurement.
{"formula": "C2H5ClN4", "space_group": "P2_1/c", "property": "spin–orbit splittings at the band edges", "method": {"name": "r²SCAN with spin–orbit coupling", "program": "dft", "known_error": "In our tests on 11 semiconductors with no atom heavier than tellurium, r²SCAN's split-off energies were typically 5% under the measured ones (in Carrier and Wei, arXiv:cond-mat/0403409), while its gaps are usually too narrow, and its spin splittings have had only one test against measurement (Sakano et al., arXiv:1205.3005)."}, "notes": ["The bands, and so the gap, were made self-consistent with spin–orbit coupling, with no atom moved.", "The crystal has an inversion, which with time reversal keeps every level twofold, so no band's spins are split.", "Coordinates of k are in the reciprocal axes of the conventional cell.", "The remaining notes are on the crystal's structure and ground state.", "In a crystal of molecules, the gap in r²SCAN+rVV10 was typically 35 to 45% narrower than by G₀W₀ in our tests."], "structure": {"cell": {"a": 4.966, "b": 7.239, "c": 14.594, "beta": 93.27}, "sites": [["C", "4e", 0.073, 0.0515, 0.3616], ["C", "4e", 0.1749, 0.7222, 0.5948], ["H", "4e", 0.1979, 0.2101, 0.4797], ["H", "4e", 0.2302, 0.5515, 0.8577], ["H", "4e", 0.2413, 0.6041, 0.5571], ["H", "4e", 0.3238, 0.5272, 0.3136], ["H", "4e", 0.3445, 0.147, 0.7397], ["N", "4e", 0.0566, 0.1829, 0.4254], ["N", "4e", 0.1458, 0.5678, 0.1933], ["N", "4e", 0.2182, 0.0499, 0.7648], ["N", "4e", 0.3068, 0.7084, 0.167], ["Cl", "4e", 0.4396, 0.225, 0.0896]], "relaxed_in": "r²SCAN+rVV10", "starting_structure": "a measured one from the Crystallography Open Database"}, "values": {"r²SCAN_gap_without_the_coupling_eV": 4.68, "r²SCAN_gap_with_the_coupling_eV": 4.67, "valence_top_at": "zone-boundary point k = (0.5, 0, 0)", "conduction_bottom_at": "zone-boundary point k = (0.5, 0, 0)", "valence_spin_splitting_meV": 0, "valence_spin_splitting_coefficient_α_eV_Å": 0, "conduction_spin_splitting_meV": 0, "conduction_spin_splitting_coefficient_α_eV_Å": 0}, "ground_state": {"method": "r²SCAN+rVV10", "program": "dft", "energy_above_hull_meV_per_atom": 282, "magnetic_order": "none"}, "notes_on_the_results": {"notes": ["Without the coupling, neither edge is a threefold level that lies clear of the other bands, so no split-off energy is given."]}, "run_times": {"this_property": ["r²SCAN single point, 2 runs (48 atoms): 6 s (24 k-points) and 15 s (72 k-points) on 16 vCPUs (Intel Xeon).", "r²SCAN single point with band energies, 2 runs (48 atoms, 24 k-points): 4 s (bands at 5 k-points) and 14 s (bands at 37 k-points) on 16 vCPUs.", "r²SCAN+SOC single point with band energies (48 atoms, 24 k-points, with a search for the band edges over many further k-points): 28 s on 16 vCPUs (Intel Xeon).", "Together these used 18 vCPU-minutes."]}}